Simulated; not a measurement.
{"formula": "Pd6Au2BP", "space_group": "R-3", "property": "relaxed structure and formation energy", "method": {"name": "r²SCAN", "program": "dft", "known_error": "On alloys and other crystals with few anions or none in our tests, it missed measured formation enthalpies by 0.05 eV per atom and volumes by 1.5% on average. Its competing phases and elements may have used any of our builds. Put on one zero, their energies agreed within 0.13 meV per atom in nine of ten, but about one magnetic run in fifty ended in another state."}, "notes": ["A learned potential took the relaxation's first steps, and DFT finished it. No distortion of lower symmetry was looked for, except any that an order of spins or orbitals brings, so the crystal may be unstable against one.", "The values with spin–orbit coupling rest on a further run, with no atom moved. All the others leave it out.", "The hull is built from a list of measured and predicted phases of these elements, in the same method. Most of those were relaxed by a learned potential and then loosely by DFT, which in a few left the potential's cell as it was.", "In our tests the cohesive energies of 22 transition metals missed by 0.4 eV per atom on average, and a compound carries its elements' errors in proportion.", "The states at the Fermi level are averaged over about 0.1 eV.", "Our list of phases has no other structure of this formula, so none was compared."], "values": {"formation_energy_eV_per_atom": -0.258, "energy_above_hull_meV_per_atom": 63, "cohesive_energy_eV_per_atom": 4.36, "band_gap_eV": 0.0, "states_at_fermi_level_per_eV_per_atom": 0.29, "unenhanced_sommerfeld_coefficient_mJ_per_K2_per_mol_of_atoms": 0.69, "density_g_per_cm3": 11.8, "volume_Å3_per_atom": 15.12, "magnetic_order": "none", "formation_energy_with_spin_orbit_eV_per_atom": -0.255, "band_gap_with_spin_orbit_eV": 0.0, "states_at_fermi_level_with_spin_orbit_per_eV_per_atom": 0.3, "dimensions_of_bonding": 3, "is_polar": false, "nearest_neighbours_Å": {"Pd–B": 2.08, "Pd–P": 2.42, "Au–P": 2.55}, "neighbours": {"Pd": "1 B at 2.08 Å, 1 P at 2.42 Å (B–Pd–P 144°), 3 Au (1 at 2.76, 1 at 2.85 and 1 at 2.93 Å) and 7 Pd at 2.81 to 2.99 Å", "Au": "1 P at 2.55 Å and 9 Pd (3 at 2.76, 3 at 2.85 and 3 at 2.93 Å)", "B": "6 Pd at 2.08 Å [BPd₆ octahedron]", "P": "6 Pd at 2.42 Å and 2 Au at 2.55 Å [PPd₆Au₂ cube]"}, "shortest_distances_of_other_pairs_Å": {"Au–Au": 3.88}, "lowest_mixture_of_other_formulas": [{"formula": "Pd3P", "space_group": "Pnma", "share_of_atoms": 0.4, "formation_energy_eV_per_atom": -0.509, "structure_is_from": "the Materials Project"}, {"formula": "Pd2B", "space_group": "Pnnm", "share_of_atoms": 0.277, "formation_energy_eV_per_atom": -0.277, "structure_is_from": "the Materials Project"}, {"formula": "Pd3Au8", "space_group": "C2/m", "share_of_atoms": 0.254, "formation_energy_eV_per_atom": -0.099, "structure_is_from": "Alexandria"}, {"formula": "Pd6Au2B", "space_group": "C2/m", "share_of_atoms": 0.069, "formation_energy_eV_per_atom": -0.213, "structure_is_from": "our own calculations"}], "energy_above_that_mixture_meV_per_atom": 63}, "structure": {"cell": {"a": 6.503, "c": 12.381}, "sites": [["Pd", "18f", 0.0449, 0.2775, 0.0999], ["Au", "6c", 0, 0, 0.2941], ["B", "3a", 0, 0, 0], ["P", "3b", 0, 0, 0.5]], "relaxed_in": "r²SCAN", "before_relaxation": {"source": "a calculated one from the Alexandria database", "space_group": "R-3", "cell": {"a": 6.563, "c": 12.506}, "sites": [["Pd", "18f", 0.0457, 0.2775, 0.0998], ["Au", "6c", 0, 0, 0.2941], ["B", "3a", 0, 0, 0], ["P", "3b", 0, 0, 0.5]]}}, "notes_on_the_results": {"notes": ["The formation energy is relative to fcc Pd (ferromagnetic in r²SCAN, unlike the real metal; the moments lower that metal by about 10 meV per Pd atom), fcc Au, α-rhombohedral B and black P (measured enthalpies usually start from red P or else from white P, which lies higher).", "No lower state came from starting with parallel spins.", "Its electrons could fill whole bands, but these overlap the next by at least 0.70 eV."]}, "run_times": {"relaxation_and_ground_state": ["The learned potential PET-MAD, first guess at the structure, which DFT may not use (10 atoms): 10 s on 4 vCPUs (AMD EPYC).", "r²SCAN single point, 4 runs (10 atoms): from 10 s (4×4×4 k-mesh, spin-polarised) to 19 s (256 k-points, spin-polarised, light settings) on 4 vCPUs (AMD EPYC), summing to 56 s.", "r²SCAN single point (10 atoms, 640 k-points): 10 s on 16 vCPUs (AMD EPYC).", "r²SCAN relaxation (10 atoms, 7×7×7 k-mesh, 6 steps): 9 s on 16 vCPUs (AMD EPYC).", "r²SCAN single point with band energies (10 atoms, 7×7×7 k-mesh, bands at 240 k-points): 13 s on 16 vCPUs (AMD EPYC).", "r²SCAN single point with density of states (10 atoms, 162 k-points, 1,296-point k-mesh for the density of states): 14 s on 16 vCPUs (AMD EPYC).", "r²SCAN+SOC single point with density of states (10 atoms, 162 k-points, 1,296-point k-mesh for the density of states): 27 s on 16 vCPUs (AMD EPYC).", "Together these used 24 vCPU-minutes."]}}